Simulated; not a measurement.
{"formula": "Zr5Pb3P", "space_group": "P6_3/mcm", "property": "electric field gradients and quadrupole couplings", "method": {"name": "r²SCAN", "program": "dft", "known_error": "In our tests on 74 crystals, 83 quadrupole couplings of various elements lay typically 10% from the measured ones, and within 25% four times in five, though small ones can be far off."}, "notes": ["The gradients are for atoms at rest. Vzz is the tensor's principal value of largest size. A coupling is the size of eQVzz/h, for the isotope's tabulated quadrupole moment Q (Stone, IAEA, INDC(NDS)-0833, 2021). A site's number counts its element's sites in the structure's order.", "Spin–orbit coupling is left out, which can move the gradients at and beside Pb. In our tests it moved some heavy elements' by next to nothing, and Bi's in Bi₂Se₃ by over half.", "We haven't compared a gradient at Pb with measurement, so the known error doesn't cover it."], "caution": "Some of these results are doubtful; see the notes after them.", "structure": {"cell": {"a": 8.689, "c": 6.042}, "sites": [["Zr", "4d", "1/3", "2/3", 0], ["Zr", "6g", 0.2459, 0, 0.25], ["Pb", "6g", 0.6005, 0, 0.25], ["P", "2b", 0, 0, 0]], "relaxed_in": "r²SCAN", "starting_structure": "a calculated one from the Open Quantum Materials Database"}, "values": {"sites": {"Zr1": {"Vzz_1e21_V_per_m2": -3.04, "asymmetry": 0.0, "Vzz_axis": "along c (towards a neighbouring Zr)", "isotope": "91Zr", "quadrupole_coupling_size_MHz": 12.9, "highest_NQR_line_MHz": 3.88}, "Zr2": {"Vzz_1e21_V_per_m2": -2.57, "asymmetry": 0.8, "Vzz_axis": "at right angles to c", "isotope": "91Zr", "quadrupole_coupling_size_MHz": 10.9, "highest_NQR_line_MHz": 2.99}, "Pb": {"Vzz_1e21_V_per_m2": -28.2, "asymmetry": 0.93}, "P": {"Vzz_1e21_V_per_m2": 0.65, "asymmetry": 0.0}}}, "ground_state": {"method": "r²SCAN", "program": "dft", "energy_above_hull_meV_per_atom": 0, "magnetic_order": "none"}, "notes_on_the_results": {"notes": ["At Pb and P, a coarser mesh of k-points may change the gradient by up to a quarter, or by 0.04 × 10²¹ V/m² where it is small.", "Where the asymmetry is near 1, Vzz's sign and axis say little."]}, "run_times": {"this_property": ["r²SCAN single point with electric field gradients, 2 runs (18 atoms): 16 s (288 k-points) and 22 s (704 k-points) on 16 vCPUs (AMD EPYC)."]}}